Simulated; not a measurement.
{"formula": "GaAl2N3", "space_group": "Cc", "property": "phonon spectrum", "method": {"name": "harmonic phonons by finite displacements in r²SCAN", "program": "The DFT code for the forces and phonopy 4.13 for the interpolation, with our own scripts for the force constants and sums", "known_error": "In our tests of r²SCAN on insulators without moments, the highest optical frequency at Γ, without any longitudinal shift, was typically 1.3% from the measured one (91 crystals) and the entropy at 298 K 1.2% (62), with nine in ten within about 6 and 4%, but one soft polar mode was 30% too low."}, "notes": ["The force constants are from frozen waves at 6 distinct wavevectors, on a superlattice that is at least 10 Å across.", "The LO–TO splitting is from Born charges and ε∞ found by perturbation theory with r²SCAN.", "The optical frequencies at Γ are without the shift of the longitudinal modes.", "The sums over the modes are given whether or not the crystal survives to each temperature, and leave out anharmonicity and thermal expansion.", "An instability between the calculated wavevectors could be missed, as could a weak one to a uniform strain.", "The Debye temperature is that of a Debye spectrum with the same mean frequency, and can lie far from the usual one, which rests on the sound waves.", "The dispersion's lines are in the reciprocal axes of the conventional cell, and run from Γ up to the wave that doubles the primitive cell. A point with * is interpolated, which is least sure for the lowest branches, and can make a real mode imaginary. At ζ = 0 the longitudinal modes have their shift for that direction.", "Wavevectors q are in the reciprocal axes of the conventional cell. After ≡ comes the shortest equivalent one.", "The remaining notes are on the crystal's structure and ground state.", "The gap in r²SCAN is typically 20 to 30% too narrow, by our tests."], "values": {"has_imaginary_modes": false, "highest_frequency_cm-1": 866, "optical_frequencies_at_gamma_cm-1": [175, 180, 220, 241, 275, 295, 306, 339, 377, 378, 443, 462, 472, 480, 538, 589, 604, 611, 619, 628, 643, 660, 661, 664, 668, 670, 691, 691, 720, 723, 726, 728, 732], "highest_longitudinal_frequency_at_gamma_cm-1": 866, "frequencies_at_zone_boundary_cm-1": {"q = (1, 0, 0) ≡ (0, 1, 0)": [129, 148, 170, 177, 206, 224, 236, 255, 291, 308, 309, 352, 378, 384, 439, 460, 515, 535, 592, 597, 610, 620, 629, 656, 661, 665, 666, 675, 683, 684, 718, 723, 723, 730, 803, 815], "q = (0, 0, 1/2)": [136, 136, 137, 137, 211, 211, 296, 296, 318, 318, 340, 340, 378, 378, 448, 448, 498, 498, 595, 595, 627, 627, 638, 638, 660, 660, 666, 666, 690, 690, 722, 722, 728, 728, 813, 813], "q = (1/2, 1/2, 0)": [141, 175, 186, 208, 209, 216, 252, 268, 313, 321, 341, 344, 371, 386, 430, 458, 472, 492, 590, 606, 613, 616, 631, 661, 662, 672, 675, 678, 684, 688, 728, 732, 733, 735, 796, 817], "q = (1/2, 1/2, 1/2)": [169, 174, 175, 181, 202, 227, 239, 268, 289, 300, 314, 350, 373, 390, 406, 444, 514, 522, 594, 598, 601, 616, 638, 642, 663, 668, 672, 680, 683, 688, 715, 728, 747, 753, 792, 803], "q = (1, 0, 1/2) ≡ (0, 1, 1/2)": [180, 180, 201, 201, 226, 226, 271, 271, 305, 305, 331, 331, 388, 388, 433, 433, 463, 463, 594, 594, 617, 617, 640, 640, 670, 670, 679, 679, 686, 686, 734, 734, 770, 770, 782, 782]}, "dispersion_cm-1": {"(ζ, 0, 0)": {"ζ = 0": [0, 0, 0, 175, 180, 220, 241, 277, 295, 306, 339, 378, 380, 445, 462, 472, 480, 538, 590, 604, 611, 619, 643, 650, 659, 664, 668, 670, 690, 691, 719, 720, 723, 726, 732, 865], "ζ = 1/2*": [129, 140, 202, 206, 214, 228, 237, 263, 308, 337, 343, 347, 390, 395, 415, 457, 460, 496, 589, 603, 614, 617, 633, 658, 662, 671, 675, 677, 682, 685, 725, 726, 733, 770, 778, 817], "ζ = 1": [129, 148, 170, 177, 206, 224, 236, 255, 291, 308, 309, 352, 378, 384, 439, 460, 515, 535, 592, 597, 610, 620, 629, 656, 661, 665, 666, 675, 683, 684, 718, 723, 723, 730, 803, 815]}, "(0, ζ, 0)": {"ζ = 0": [0, 0, 0, 175, 180, 220, 241, 275, 296, 308, 339, 377, 378, 443, 463, 472, 480, 539, 589, 604, 619, 627, 635, 646, 661, 663, 664, 670, 691, 691, 717, 723, 725, 728, 731, 865], "ζ = 1/2*": [72, 117, 158, 181, 200, 212, 240, 262, 265, 309, 326, 339, 389, 425, 455, 468, 502, 533, 590, 605, 617, 626, 632, 649, 658, 663, 666, 671, 684, 686, 720, 721, 726, 730, 757, 850], "ζ = 1": [129, 148, 170, 177, 206, 224, 236, 255, 291, 308, 309, 352, 378, 384, 439, 460, 515, 535, 592, 597, 610, 620, 629, 656, 661, 665, 666, 675, 683, 684, 718, 723, 723, 730, 803, 815]}, "(0, 0, ζ)": {"ζ = 0": [0, 0, 0, 175, 180, 220, 242, 275, 295, 306, 339, 377, 378, 444, 462, 472, 480, 538, 604, 611, 611, 625, 628, 643, 659, 664, 665, 668, 690, 691, 720, 722, 726, 727, 732, 862], "ζ = 1/4*": [77, 78, 156, 168, 171, 216, 251, 283, 294, 330, 337, 356, 360, 443, 452, 482, 484, 502, 596, 603, 618, 628, 632, 639, 660, 661, 667, 667, 689, 690, 722, 722, 728, 728, 764, 849], "ζ = 1/2": [136, 136, 137, 137, 211, 211, 296, 296, 318, 318, 340, 340, 378, 378, 448, 448, 498, 498, 595, 595, 627, 627, 638, 638, 660, 660, 666, 666, 690, 690, 722, 722, 728, 728, 813, 813]}}, "density_of_states": {"bin_width_cm-1": 50, "percent_of_modes": [0, 1, 2, 8, 7, 7, 8, 4, 5, 6, 2, 4, 12, 17, 10, 5, 2, 0]}, "mean_frequency_cm-1": 495, "mean_frequency_by_element_cm-1": {"Ga": 243, "Al": 439, "N": 617}, "debye_temperature_of_the_mean_frequency_K": 950, "widest_gap_cm-1": 49, "branch_groups": [{"branches": 18, "range_cm-1": [0, 539], "kinetic_energy_percent": {"Al": 50, "Ga": 32, "N": 18}}, {"branches": 12, "range_cm-1": [588, 692], "kinetic_energy_percent": {"N": 81, "Al": 17}}, {"branches": 6, "range_cm-1": [714, 866], "kinetic_energy_percent": {"N": 84, "Al": 15}}], "zero_point_energy_meV_per_atom": 92.1, "vibrational_free_energy_meV_per_atom": {"50 K": 92, "100 K": 92, "200 K": 87, "298 K": 78, "600 K": 19, "1000 K": -112}, "vibrational_entropy_J_per_K_mol_atoms": {"50 K": 0.3, "100 K": 1.7, "200 K": 6.6, "298 K": 11.9, "600 K": 25.3, "1000 K": 37.0}, "isochoric_heat_capacity_J_per_K_mol_atoms": {"50 K": 0.8, "100 K": 4.0, "200 K": 10.7, "298 K": 15.7, "600 K": 21.9, "1000 K": 23.8}, "isochoric_specific_heat_at_298_K_J_per_g_K": 0.569, "mean_on_site_force_constant_N_per_m": {"Ga": 304, "Al": 352, "N": 334}, "rms_displacement_along_one_axis_at_298_K_Å": {"Ga": 0.057, "Al": 0.056, "N": 0.06}, "rms_displacement_along_one_axis_at_0_K_Å": {"Ga": 0.035, "Al": 0.041, "N": 0.048}, "rms_displacement_by_axis_at_298_K_Å": {"Ga": {"a": 0.056, "b": 0.056, "c": 0.057}, "Al": {"a": 0.056, "b": 0.056, "c": 0.057}, "N": {"a": 0.059, "b": 0.059, "c": 0.06}}}, "structure": {"cell": {"a": 5.403, "b": 9.359, "c": 5.404, "beta": 109.48}, "sites": [["Ga", "4a", 0, 0.0844, 0], ["Al", "4a", 0, 0.2512, 0.4998], ["Al", "4a", 0.4993, 0.0831, 0.4998], ["N", "4a", 0.3692, 0.4123, 0.118], ["N", "4a", 0.3716, 0.245, 0.6281], ["N", "4a", 0.3837, 0.083, 0.1286]], "relaxed_in": "r²SCAN", "starting_structure": "a calculated one from the Alexandria database"}, "ground_state": {"method": "r²SCAN", "program": "dft", "energy_above_hull_meV_per_atom": 18, "magnetic_order": "none"}, "notes_on_the_results": {"notes": ["The zone's boundary is listed only where a wave doubles the cell. The softest mode there has 70% of its kinetic energy on Ga, 16% on N and 13% on Al. Ga moves furthest.", "The remaining notes are on the crystal's structure and ground state.", "Another structure of this formula, one from the Materials Project in space group Cm, lies 12 meV per atom below the crystal."]}, "run_times": {"this_property": ["r²SCAN single point, 163 runs: from 10 s (12 atoms, 96 k-points) to 29 s (24 atoms, 48 k-points) on 4 vCPUs (AMD EPYC), summing to 56 min.", "r²SCAN DFPT permittivity and Born charges with their ground state (12 atoms, 80 k-points, further k-points of its own for the field's response): 24 s on 16 vCPUs (Intel Xeon).", "phonopy, phonon spectrum and thermal properties from given force constants (12 atoms): 20 s on 4 vCPUs (Intel Xeon).", "phonopy, phonon density of states from given force constants (12 atoms): 9 s on 4 vCPUs (Intel Xeon).", "phonopy, phonon dispersion from given force constants (12 atoms): 1 s on 4 vCPUs (Intel Xeon).", "Together these used 3.9 vCPU-hours."]}}